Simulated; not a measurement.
{"formula": "In6Se7", "space_group": "P2_1/m", "property": "point defect", "of": {"defect": "In vacancy", "site": ["In", "2e", 0.4709, 0.25, 0.7725]}, "method": {"name": "HSE06 supercell at one k-point, with the atoms held where r²SCAN+rVV10 left them after a search in PBEsol, and corrected for its size", "program": "VASP 6.6.1, with our DFT code for the band gap and the permittivities, and pydefect 0.10.1 for the correction", "known_error": "This sort of defect wasn't checked systematically, but donors' levels deeper than 0.1 eV were 0.3 eV from measured ones on average, and anion vacancies' 0.5 eV; those tests had no host whose gap r²SCAN closes."}, "notes": ["A shallow level's depth isn't the hybrid's own, since the model takes its mass and permittivity from the study in r²SCAN."], "caution": "Some of these results are doubtful; see the notes after them.", "values": {"host_band_gap_eV": 0.31, "stable_charges": [0, -1], "transition_levels": [{"charges": "0/-1", "above_valence_band_eV": 0.0, "below_conduction_band_eV": 0.31, "kind": "shallow acceptor"}]}, "structure": {"cell": {"a": 9.465, "b": 4.065, "c": 17.705, "beta": 100.79}, "sites": [["In", "2e", 0.0172, 0.25, 0.1048], ["In", "2e", 0.0679, 0.25, 0.6253], ["In", "2e", 0.328, 0.25, 0.967], ["In", "2e", 0.4709, 0.25, 0.7725], ["In", "2e", 0.6471, 0.25, 0.4529], ["In", "2e", 0.8187, 0.25, 0.6873], ["Se", "2e", 0.1218, 0.25, 0.8412], ["Se", "2e", 0.1637, 0.25, 0.4938], ["Se", "2e", 0.2429, 0.25, 0.2262], ["Se", "2e", 0.5307, 0.25, 0.0933], ["Se", "2e", 0.5559, 0.25, 0.5926], ["Se", "2e", 0.7539, 0.25, 0.3192], ["Se", "2e", 0.8303, 0.25, 0.9674]], "relaxed_in": "r²SCAN+rVV10", "starting_structure": "a calculated one from the Materials Project"}, "ground_state": {"method": "r²SCAN+rVV10", "program": "our DFT code", "energy_above_hull_meV_per_atom": 16, "magnetic_order": "none"}, "notes_on_the_results": {"notes": ["Charges from +3 to −1 were calculated, in a supercell of 78 atoms whose images lie 9.5 Å apart. There, at one mean-value k-point, away from Γ, VASP relaxed 13 defect structures with PBEsol, and then, with r²SCAN+rVV10, the best at each charge that the defect held. A relaxation stops, often at its first step in the second functional, once it is predicted to gain under 4 meV more in the first or 8 meV in the second, and that gain is counted. One that runs out of steps may have up to 50 meV left. The size correction (after Kumagai and Oba) uses a static permittivity of 24 to 55 by axis, from our DFT code's perturbation theory with r²SCAN. That functional gives this crystal a direct gap of only 0.06 eV, so the permittivity is a rough one, from a coarse k-mesh that avoids the points of high symmetry. Of three sites it is on the one that is lowest at a charge of +1, by 0.92 and 1.16 eV in PBEsol. Its other charges were started only there, and on another site its levels may differ. Of the six sites that In has, only three were calculated.", "VASP then ran HSE06 on two of the defect's structures and on the perfect cell, with the atoms held. Those are the states that were stable in r²SCAN or might become so, and the hybrid hasn't tested any other charge. The valence-band top is the perfect cell's highest level, moved by r²SCAN's step from its k-point to the true top, and the gap of 0.3 eV is HSE06's by our DFT code.", "As the Fermi level rises through the gap, the defect's charge goes from 0 to −1. (0/−1) is shallow: no deeper state of its hole was found, and a hydrogen-like model with a calculated band mass of 0.32 free-electron masses binds it by under 0.01 eV. No positive state was found to be stable in the gap.", "Counting from the valence-band top, the study from r²SCAN+rVV10's energies, in the same gap, has (0/−1) shallow, under 0.01 eV from the valence-band top by a hydrogen-like model.", "At a charge of −1, its 8 nearest Se (at first 3.13 to 3.73 Å away) move by under 0.05 Å on average.", "In HSE06 some of the charge is in a band at a charge of 0, so that state is left out.", "These further numbers aren't settled. A state at a charge of 0 isn't counted, since some of the charge is in a band. If it is counted, then by HSE06's own states, at 0 and −1, (0/−1) lies 0.24 eV inside the valence band. The energy of so spread a hole depends on the cell. At its one k-point, the perfect crystal's highest filled level lies 0.31 eV below the valence-band top, and the hole gains up to 0.07 eV by exchange with itself.", "With so narrow a gap in r²SCAN the bands are far from parabolic, so the band mass is rough, and so is a shallow level's depth.", "In r²SCAN+rVV10 the crystal's bands meet or nearly do, so its step to the valence-band top is rough.", "The remaining notes are on the crystal's structure and ground state.", "The ground state's bands, in r²SCAN+rVV10, touch or overlap only slightly, and that functional can close a real gap."]}, "run_times": {"this_property": ["Our DFT code, r²SCAN single point (26 atoms, 16 k-points): 12 s on 4 vCPUs (AMD EPYC 9R05).", "Our DFT code, r²SCAN single point (26 atoms, 60 k-points): 17 s on 16 vCPUs (AMD EPYC).", "Our DFT code, r²SCAN single point with band energies, 4 runs (26 atoms): from 14 s (36 k-points, bands at 22 k-points) to 46 s (36 k-points, bands at 113 k-points) on 16 vCPUs (AMD EPYC), summing to 98 s.", "Our DFT code, HSE06 single point with band energies, 2 runs (26 atoms, 18 k-points): 5.1 min (bands at 5 k-points) and 6.7 min (bands at 2 k-points) on 32 vCPUs (AMD EPYC).", "Our DFT code, r²SCAN DFPT permittivity and Born charges with their ground state (26 atoms, 18 k-points): 13 min on 16 vCPUs (AMD EPYC).", "Our DFT code, r²SCAN DFPT Γ-point phonons with their ground state (26 atoms, 18 k-points): 97 min on 16 vCPUs (AMD EPYC).", "pydefect, finite-size charge corrections, 13 runs: 2 to 5 s each on 4 vCPUs, summing to 41 s.", "Its runs, timed or not, include those on the perfect crystal, and the semilocal search for the defect's structures."]}}